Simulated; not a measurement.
{"formula": "Yb2ZnS4", "space_group": "Pnma", "property": "Bader charges", "method": {"name": "r²SCAN, with Bader's analysis of the density", "program": "our DFT code", "known_error": "In our tests on over 100 crystals, our DFT code's and VASP's mean charges of an element differed by 0.01 e in the median, and by about 0.3 e at most, in perchlorates, where our DFT code's match a calculation with all the electrons."}, "notes": ["A Bader charge is not an oxidation state: in a salt it's usually smaller, and in an alloy it also counts how the atoms share the space.", "Our own script averages the atoms' charges, and gives any maximum of the density on a bond between two like atoms of a non-metal or metalloid to those atoms.", "Electrons between the atoms, as in an electride, count as an atom's unless the density has a maximum there.", "The values leave out spin–orbit coupling.", "The remaining notes are on the crystal's structure and ground state.", "r²SCAN binds trivalent Yb too weakly, by about 0.6 eV for each Yb atom beyond its usual error, and divalent YbCl₂ by 0.4, in our tests against measurement. It also puts Yb's filled 4f levels too high, which narrows the gap of a compound of divalent Yb or closes it.", "r²SCAN can give a metal moments that are too large, or that the real one lacks, and can choose the wrong order."], "caution": "The crystal's structure or ground state is in some doubt; see the notes after the results.", "structure": {"cell": {"a": 13.395, "b": 7.806, "c": 6.219}, "sites": [["Yb", "4a", 0, 0, 0], ["Yb", "4c", 0.2341, 0.25, 0.4947], ["Zn", "4c", 0.4064, 0.25, 0.91], ["S", "4c", 0.0685, 0.25, 0.7399], ["S", "4c", 0.4095, 0.25, 0.2756], ["S", "8d", 0.168, 0.5133, 0.2422]], "relaxed_in": "r²SCAN", "starting_structure": "a calculated one from the Materials Project"}, "values": {"mean_charges_e": {"Yb": 1.89, "Zn": 0.95, "S": -1.18}, "mean_basin_volumes_Å3": {"Yb": 14.6, "Zn": 13.2, "S": 30.0}}, "ground_state": {"method": "r²SCAN", "program": "our DFT code", "energy_above_hull_meV_per_atom": 63, "magnetic_order": "antiferromagnetic", "kind_of_order_is_decided_in_this_method": false}, "notes_on_the_results": {"notes": ["The remaining notes are on the crystal's structure and ground state.", "Learned potentials relaxed some other structures of this formula and put them higher, and DFT didn't calculate them, so one may still be lower.", "The magnetic order is undecided, since the lowest states are too close to rank with confidence.", "With an open 4f shell on Yb, the crystal may really have a gap: in our tests r²SCAN left none in NaYbS₂, to which HSE06 gave 2.2 eV.", "Spin–orbit coupling takes the ground state's density of states at the Fermi level from 0.30 to 0.40 per eV per atom."]}, "run_times": {"this_property": ["Our DFT code, r²SCAN single point with Bader charges, with its SCF unconverged (28 atoms, 144 k-points, spin-polarised): 10 min on 16 vCPUs (AMD EPYC).", "Our DFT code, r²SCAN single point with Bader charges (28 atoms, 144 k-points, spin-polarised): 37 min on 32 vCPUs (Intel Xeon).", "Together these used 22 vCPU-hours."]}}